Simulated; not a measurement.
{"formula": "BaPbSn2Te4", "space_group": "P2/m", "property": "electric field gradients and quadrupole couplings", "method": {"name": "r²SCAN+rVV10", "program": "dft", "known_error": "In our tests on 74 crystals, 83 quadrupole couplings of various elements lay typically 10% from the measured ones, and within 25% four times in five, though small ones can be far off."}, "notes": ["The gradients are for atoms at rest. Vzz is the tensor's principal value of largest size. A coupling is the size of eQVzz/h, for the isotope's tabulated quadrupole moment Q (Stone, IAEA, INDC(NDS)-0833, 2021). A site's number counts its element's sites in the structure's order.", "Spin–orbit coupling is left out, which can move the gradients at and beside Pb, Sn and Te. In our tests it moved some heavy elements' by next to nothing, and Bi's in Bi₂Se₃ by over half.", "We haven't compared a gradient at Pb with measurement, so the known error doesn't cover it.", "The remaining notes are on the crystal's structure and ground state.", "The ground state's two gaps alone don't show whether spin–orbit coupling has inverted the bands.", "Without spin–orbit coupling, the gap in r²SCAN+rVV10 of a compound of Pb, Bi or Po can be far wider than the real one, as it is in PbTe and Bi₂Te₃.", "With spin–orbit coupling a gap in r²SCAN+rVV10 is usually too narrow, unless the bands are inverted, so it needn't be nearer the real one than the gap without."], "caution": "Some of these results are doubtful; see the notes after them.", "values": {"sites": {"Ba": {"Vzz_1e21_V_per_m2": -1.65, "asymmetry": 0.31, "Vzz_axis": "at 46° to its shortest bond (to Te)", "isotope": "137Ba", "quadrupole_coupling_size_MHz": 9.43, "highest_NQR_line_MHz": 4.79}, "Pb": {"Vzz_1e21_V_per_m2": -2.75, "asymmetry": 0.84}, "Sn1": {"Vzz_1e21_V_per_m2": 1.45, "asymmetry": 0.65}, "Sn2": {"Vzz_1e21_V_per_m2": 0.97, "asymmetry": 0.06}, "Te1": {"Vzz_1e21_V_per_m2": -15.0, "asymmetry": 0.05}, "Te2": {"Vzz_1e21_V_per_m2": 14.6, "asymmetry": 0.13}}}, "structure": {"cell": {"a": 8.015, "b": 4.619, "c": 8.076, "beta": 109.22}, "sites": [["Ba", "1a", 0, 0, 0], ["Pb", "1e", 0.5, 0.5, 0], ["Sn", "1f", 0, 0.5, 0.5], ["Sn", "1g", 0.5, 0, 0.5], ["Te", "2m", 0.2536, 0, 0.7359], ["Te", "2n", 0.2642, 0.5, 0.2698]], "relaxed_in": "r²SCAN+rVV10", "starting_structure": "a calculated one from the Alexandria database"}, "ground_state": {"method": "r²SCAN+rVV10", "program": "dft", "energy_above_hull_meV_per_atom": 51, "magnetic_order": "none"}, "notes_on_the_results": {"notes": ["Where the asymmetry is near 1, Vzz's sign and axis say little."]}, "run_times": {"this_property": ["r²SCAN+rVV10 single point with electric field gradients (8 atoms, 128 k-points): 38 s on 4 vCPUs (Intel Xeon)."]}}